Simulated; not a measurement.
{"formula": "NiPt", "space_group": "Cmcm", "property": "band gap", "method": {"name": "HSE06, without phonons or spin–orbit coupling", "program": "dft", "known_error": "In our tests HSE06 closed several narrow gaps, of up to 0.3 eV, and an optical one of 0.75 eV. A zero can also be false where the real crystal has a lower symmetry."}, "notes": ["The remaining notes are on the crystal's structure and ground state.", "r²SCAN can give a metal moments that are too large, or that the real one lacks, and can choose the wrong order."], "caution": "The crystal's structure or ground state is in some doubt; see the notes after the results.", "structure": {"cell": {"a": 2.691, "b": 9.783, "c": 4.042}, "sites": [["Ni", "4c", 0, 0.0722, 0.25], ["Pt", "4c", 0, 0.3323, 0.25]], "relaxed_in": "r²SCAN", "starting_structure": "a calculated one from the Alexandria database"}, "values": {"band_gap_eV": 0.0}, "measured": ["Measured on Pt0.5Ni0.5 (alloy, disordered fcc, Fm-3m): band gap 0 eV (a metal, no gap)."], "ground_state": {"method": "r²SCAN", "program": "dft", "energy_above_hull_meV_per_atom": 93, "band_gap_eV": 0.0, "band_gap_with_spin_orbit_eV": 0.0, "magnetic_order": "ferromagnetic"}, "notes_on_the_results": {"notes": ["Neither spin has a gap at the Fermi level in HSE06.", "The remaining notes are on the crystal's structure and ground state.", "The crystal lies 93 meV per atom above another structure of this formula, one from the Materials Project in space group P4/mmm."]}, "run_times": {"this_property": ["HSE06 single point with band energies (4 atoms, 420 k-points, bands at 15 k-points, spin-polarised): 29 s on 16 vCPUs (AMD EPYC).", "HSE06 single point (4 atoms, 420 k-points, spin-polarised): 21 s on 16 vCPUs (AMD EPYC).", "Together these used 13 vCPU-minutes."]}}